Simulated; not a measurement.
{"formula": "CsCeTa2O7", "space_group": "P4/mmm", "property": "orbital make-up of the electronic states", "method": {"name": "r²SCAN+U (U = 1 eV on Ce), with Löwdin's projections of the states", "program": "dft", "known_error": "We haven't tested it with a U on an f shell, and without a U another choice of orbitals often changes a share by 10 to 60% of itself, and typically moves a centre by 0.1 eV, or by 0.3 for an early metal's d and 0.7 for a metal's p."}, "notes": ["The DFT code projects the states on free atoms' orbitals, made orthogonal by Löwdin's method, and our own script averages over energy, so counts and shares are approximate.", "A shell's centre is the mean energy of the middle 80% of its filled states, over all its element's atoms, and its marks are the means around their 10% and 90% points. Its count includes its share of the bonds, so a formally empty shell has one too.", "What a shell has below the lowest energy that is counted, as in the 2s bands of N, O and F, is left out, so its count can be short.", "Energies are from the valence-band top, and states are counted down to −12 eV, or −17 for Cs 5p. A shell may have gaps between its marks, so its centre is a mean and needn't be a level. Weight in a distant band can pull a mark far out, and the centre too.", "The U lowers the filled states of the shell that it acts on and raises the empty ones, so these figures depend on its size.", "The shares of the highest filled and the lowest empty state are means over any states that are degenerate with them. Those within 0.3 eV can differ, since a flatter band nearby can outweigh that state.", "The rest of the states lies in shells that aren't named, such as most elements' outer s, or in no orbital, as between the atoms. Most metals' empty p shells aren't projected on, so their neighbours' counts and shares take in part of that weight.", "The empty d shell of Cs isn't projected on, so the other atoms' shares take in part of that weight.", "The d shell of Ce is wide enough to take in part of the neighbours' states, so its weight in the filled states can be too high.", "These states are calculated without spin–orbit coupling, which would split Ce 4f, Cs 5p and Ta 5d.", "The remaining notes are on the crystal's structure and ground state.", "In our tests on UO₂, CeO₂ and CeF₃, the gap in r²SCAN+U was about 1 to 3 eV too narrow (against the measured gaps in Chen and Kaltsoyannis, J. Phys. Chem. C 126, 11426, 2022; Lukens et al., Chemical Science, 2023; and Itoh et al., Journal of Luminescence, 2009).", "r²SCAN+U can choose the wrong magnetic order, or give one to a crystal that really has none."], "caution": "The crystal's structure or ground state is in some doubt; see the notes after the results.", "values": {"filled_shells": {"Cs 5p": {"electrons_per_atom": 6.0, "centre_eV": -7.71, "lower_mark_eV": -8.2, "upper_mark_eV": -6.9}, "Ce 5d": {"electrons_per_atom": 1.1, "centre_eV": -4.35, "lower_mark_eV": -6.3, "upper_mark_eV": -2.4}, "Ce 4f": {"electrons_per_atom": 1.2, "centre_eV": -0.21, "lower_mark_eV": -2.9, "upper_mark_eV": 0.0}, "Ta 5d": {"electrons_per_atom": 2.4, "centre_eV": -5.2, "lower_mark_eV": -6.9, "upper_mark_eV": -2.9}, "O 2p": {"electrons_per_atom": 4.9, "centre_eV": -3.82, "lower_mark_eV": -6.4, "upper_mark_eV": -2.1}}, "shares_within_0.3_eV_of_the_valence_band_top_percent": {"Ce 4f": 97, "O 2p": 2, "Ta 5d": 1}, "shares_within_0.3_eV_of_the_conduction_band_bottom_percent": {"Ta 5d": 90, "Ce 5d": 5, "O 2p": 2, "Ce 4f": 2, "the rest": 1}, "shares_of_the_highest_filled_state_percent": {"Ce 4f": 98, "O 2p": 2}, "shares_of_the_lowest_empty_state_percent": {"Ta 5d": 93, "Ce 5d": 7}}, "structure": {"cell": {"a": 3.892, "c": 11.38}, "sites": [["Cs", "1a", 0, 0, 0], ["Ce", "1b", 0, 0, 0.5], ["Ta", "2h", 0.5, 0.5, 0.3028], ["O", "1d", 0.5, 0.5, 0.5], ["O", "2h", 0.5, 0.5, 0.1461], ["O", "4i", 0, 0.5, 0.34]], "relaxed_in": "r²SCAN+U (U = 1 eV on Ce)", "starting_structure": "a calculated one, made by putting other elements into a structure from the Materials Project or the Crystallography Open Database and relaxing it with the learned potential PET-OMat"}, "ground_state": {"method": "r²SCAN+U", "program": "dft", "energy_above_hull_meV_per_atom": 15, "magnetic_order": "antiferromagnetic"}, "notes_on_the_results": {"notes": ["The highest energy at which Cs 5p holds most of the states is −7.20 eV, with no empty range between that and the next filled states.", "The remaining notes are on the crystal's structure and ground state.", "The electrons with a U may settle in several states, and this is the lowest that a search found in this cell."]}, "run_times": {"this_property": ["r²SCAN+U single point with density of states (22 atoms, 75 k-points, 500-point k-mesh for the density of states, spin-polarised): 42 s on 16 vCPUs (AMD EPYC)."]}}